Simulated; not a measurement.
{"step": "AlHI2* → AlHI* + I*", "face": "Al₃Sc(111)", "about": "Part of a network of reactions for the thermal atomic layer deposition of Al3Sc on itself. The slab was cut from the crystal at rev-vdW-DF2's lattice (a = 4.094 Å), and is 7.3 Å thick, with its lowest 50% of atoms held and Al and Sc outermost. In rev-vdW-DF2 it had the lowest surface energy of 9 endings of 5 low-index faces that aren't polar, each in its smallest cell, at chemical potentials midway between those of the film's equilibria with its two neighbouring solids. In rev-vdW-DF2's tests of this slab with Cl, CO and an adatom, a finer k-mesh than the energies' moved an energy of adsorption by up to 0.03 eV (2.3%), a wider cell (where the site was the same) by 0.04 eV (2.8%), and more held layers by 0.11 eV (7.6%), where the percentages are of those energies' mean size.", "method": "Plane-wave PAW DFT in our DFT code. rev-vdW-DF2 made the structures and vibrations, from starts that learned potentials proposed, and r²SCAN+rVV10, optB88-vdW and RPBE are single points on those structures. optB88-vdW is close kin to rev-vdW-DF2, so their agreement shows little, and RPBE has no dispersion, so it binds large fragments too weakly. A star marks what is adsorbed. Each fragment is alone in its cell on a clean face, where a film that grows is crowded and rough. Energies are electronic, with no zero-point energy unless they say so. The slab is Al48Sc16, with its lowest 32 atoms held, in a cell of 1.16 nm² by 25 Å, with a dipole correction. Its k-mesh is 2×2 shifted for structures and 3×3 shifted for energies, which are extrapolated from a Gaussian smearing of 0.2 eV. Each energy had a search for lower electronic states. rev-vdW-DF2's also tested for a magnet, and the other methods have spin only where it found one. Wavenumbers are with the slab held still, so by the reduced mass the stretch of a bond to one of its atoms is too low, by up to about half where that atom is much the lighter. Reactants and products are each at their lowest found, and apart, from runs that aren't among those timed here. Free molecules and solids were relaxed in rev-vdW-DF2 too, in cells and meshes of their own, and each method has one cutoff for them and the slab. Atoms count as bonded within 1.22 times the sum of their covalent radii plus 0.1 Å, and hollows of different stacking aren't told apart.", "search": "The learned potential PET-MAD began 18 scans and 40 guesses with the bonds half made, and refined the lowest, which it also tried at 24 other places. Another learned potential climbed from 32 copies of the lowest tops. DFT tried 5 of the lowest paths, and a lower one may exist. Moves between sites and conformers are taken to be faster than the step. One calculator jumped between all these structures, which is the likely cause of any warning on its trajectory's energy.", "known_errors": ["Against 15 barriers of small molecules on Ru, Rh, Ir and NiAl, derived from measurements (three are those of functionals that match molecular beams, one of them RPBE), the mean absolute error was 0.41 eV (46% of the mean size) in rev-vdW-DF2, 0.50 (55%) in r²SCAN+rVV10, 0.35 (39%) in optB88-vdW and 0.16 (18%) in RPBE. On average rev-vdW-DF2 put the 7 from the gas 0.56 eV (77%) too low, the 5 splittings on the surface 0.29 eV (31%) too low and the 3 recombinations 0.28 eV (22%) too high. In rev-vdW-DF2, 29 differences between them of over 0.2 eV (0.87 on average) were 58% off, and 86% had the right sign. So rev-vdW-DF2 missed our pass mark (0.2 eV and 25%, with differences under 50% off and 85% right in sign). RPBE met it. Trends between faces are barely tested. No measured case had a halogen, a precursor or a large ligand, or was on Mo or a silicide.", "In all 26 whole reactions that were checked against tabulated enthalpies (of metal halides, carbonyls and RuO₄), all four methods put the way from the gaseous precursor to the film too far uphill, by a mean 1.6 to 1.9 eV a molecule (47% to 57% of the mean size). Their spread doesn't show this error, and how it's shared among the steps is unknown.", "A random 162 steps were searched again on PET-MAD alone, about three times as hard and from another seed. In rev-vdW-DF2 its top was over 0.1 eV lower (about 14% of a typical barrier) in 24, and that much higher in 11. Only 10 of the lower ones were converged saddles that lead to the products, and those were at most 0.5 eV lower.", "As a test of the program alone, VASP made r²SCAN+rVV10 single points on the same structures for 1099 steps of smaller fragments without spin. Its barriers differed from our DFT code's by a mean 0.004 eV (0.6% of their mean size), and by at most 0.03."], "outcome": "The top is a saddle that was converged on DFT's forces, with a negative curvature along its mode. DFT relaxations from its two sides gave the structures before and after it. Those could stop at 0.05 eV/Å, so either may be a shelf and no true minimum.", "top_above_the_reactants_eV": {"rev-vdW-DF2": 0.12, "r²SCAN+rVV10": 0.14, "optB88-vdW": 0.11, "RPBE": 0.11, "range": "0.03 eV, 25% of their mean size (0.03 eV without RPBE)"}, "top_above_the_free_molecule_eV": {"rev-vdW-DF2": -2.11, "r²SCAN+rVV10": -2.15, "optB88-vdW": -2.11, "RPBE": -1.13, "range": "1.02 eV, 54% of their mean size (0.04 eV without RPBE)", "signs": "agree"}, "reaction_energy_eV": {"rev-vdW-DF2": -0.2, "r²SCAN+rVV10": -0.25, "optB88-vdW": -0.19, "RPBE": -0.33, "range": "0.14 eV, 58% of their mean size (0.06 eV without RPBE)", "signs": "agree"}, "rates": {"about": "By transition-state theory, at kT/h over the highest in free energy of the top and the two sides, with no tunnelling, diffusion or count of equivalent paths. Where two fragments meet, a constant is per site, and is to be multiplied by both coverages. The adsorbate's atoms vibrate harmonically on a rigid slab, with imaginary modes and those under 50 cm⁻¹ raised to that, which understates the entropy of what is loosely bound.", "°C": [200, 300, 400], "forward": {"rev-vdW-DF2_zero_point_change_to_the_top_eV": -0.01, "rev-vdW-DF2_prefactor_over_the_top_at_300_°C_per_s": "2.2e+12", "log10_rate_constant_per_s": {"rev-vdW-DF2": [11.1, 11.3, 11.5], "r²SCAN+rVV10": [11.0, 11.2, 11.4], "optB88-vdW": [11.2, 11.4, 11.6], "RPBE": [11.3, 11.5, 11.6], "range": [0.3, 0.3, 0.2], "range_without_RPBE": [0.2, 0.2, 0.2]}}, "backward": {"rev-vdW-DF2_zero_point_change_to_the_top_eV": -0.03, "rev-vdW-DF2_prefactor_over_the_top_at_300_°C_per_s": "4.9e+12", "log10_rate_constant_per_s": {"rev-vdW-DF2": [9.5, 10.1, 10.5], "r²SCAN+rVV10": [8.8, 9.5, 10.0], "optB88-vdW": [9.6, 10.2, 10.6], "RPBE": [8.3, 9.1, 9.7], "range": [1.3, 1.1, 0.9], "range_without_RPBE": [0.8, 0.7, 0.6]}}, "from_the_gas": {"about": "Of an ideal gas that is trapped at every collision, and then either leaves or takes this step, on 15 sites a nm².", "collisions_per_site_and_s_at_10_Pa": [4800.0, 4400.0, 4000.0], "log10_chance_per_collision": {"rev-vdW-DF2": [0.0, 0.0, 0.0], "r²SCAN+rVV10": [0.0, 0.0, 0.0], "optB88-vdW": [0.0, 0.0, 0.0], "RPBE": [0.0, 0.0, 0.0], "range": [0.0, 0.0, 0.0], "range_without_RPBE": [0.0, 0.0, 0.0]}}}, "in_rev-vdW-DF2": {"apart": {"AlHI2*": "Al to 2 Al and 1 Sc; I to 1 Al and 1 Sc; I to 1 Sc", "AlHI*": "Al to 2 Al and 1 Sc; H to 1 Sc", "I*": "I to 2 Al and 1 Sc"}, "along_the_path": {"before": {"eV_against_the_top_on_the_structures_mesh": -0.11, "parting_Al1–I4_Å": 2.84, "bonded": "Al to 2 Al and 1 Sc; I to 1 Sc; I to 1 Al and 1 Sc"}, "top": {"eV_against_the_top_on_the_structures_mesh": 0.0, "parting_Al1–I4_Å": 3.0, "bonded": "Al to 2 Al and 1 Sc; I to 1 Sc (×2)"}, "after": {"eV_against_the_top_on_the_structures_mesh": -0.25, "parting_Al1–I4_Å": 4.71, "bonded": "Al to 2 Al and 1 Sc; I to 1 Sc; I to 2 Al and 1 Sc"}}, "at_the_top": {"bonds_to_the_slab_Å": {"Al1–Al(s)": [2.69, 2.83], "Al1–Sc(s)": [3.08], "I3–Sc(s)": [3.0], "I4–Sc(s)": [2.95]}, "own_bonds_Å": {"Al1–H2": 1.59, "Al1–I3": 2.67, "Al1–I4": 3.0}, "bader_charge_e": -0.82, "bader_charges_e": {"Al1": 1.15, "H2": -0.67, "I3": -0.69, "I4": -0.6}, "work_function_eV": {"clean": 4.43, "with_it": 4.72}, "d_band_centre_of_the_bonded_atoms_when_clean_eV": 1.95, "largest_move_of_a_slab_atom_Å": 0.26, "wavenumbers_cm-1": "23i 24 34 40 59 74 121 199 234 432 484 1855", "structure_Å": "Al1 0.00 0.00 2.12; H2 -1.06 -0.23 3.28; I3 2.33 -1.03 2.93; I4 0.00 2.96 2.62; Sc(s) 1.79 -1.32 0.00; Al(s) -1.14 -1.41 -0.05; Al(s) 0.42 1.16 -0.27; Sc(s) -1.08 3.64 -0.05"}}, "notes": ["No barrier was sought between the gas and its adsorbed state."], "run_times": ["a search for a fragment's poses with the learned potential PET-MAD (68 atoms): 377 s on 16 vCPUs (AMD EPYC).", "a search for a step's saddles with the learned potential PET-MAD (68 atoms): 389 s on 16 vCPUs (AMD EPYC).", "rev-vdW-DF2 search for a saddle and its ends in our DFT code, with the learned potential PET-MAD choosing the steps, 2 runs (68 atoms): 216 to 927 s each on 16 vCPUs (AMD EPYC).", "rev-vdW-DF2 relaxation of a slab in our DFT code (64 atoms): 17 s on 16 vCPUs (AMD EPYC).", "rev-vdW-DF2 single point on a slab in our DFT code, with a search for lower electronic states, 3 runs (64 to 68 atoms): 14 to 192 s each on 16 vCPUs (AMD EPYC).", "r²SCAN+rVV10 single point on a slab in our DFT code, with a search for lower electronic states, 2 runs (64 to 68 atoms): 59 to 95 s each on 16 vCPUs (AMD EPYC).", "optB88-vdW single point on a slab in our DFT code, with a search for lower electronic states, 2 runs (64 to 68 atoms): 23 to 50 s each on 16 vCPUs (AMD EPYC).", "RPBE single point on a slab in our DFT code, with a search for lower electronic states, 2 runs (64 to 68 atoms): 12 to 37 s each on 16 vCPUs (AMD EPYC).", "searches for saddles and their ends with a learned potential, and not DFT (68 atoms): 16 s on one shared H100.", "rev-vdW-DF2 force constants of an adsorbate by finite differences in our DFT code (68 atoms): 297 s on 16 vCPUs (AMD EPYC)."]}